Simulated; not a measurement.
{"formula": "La6Mg2ON", "space_group": "Fm-3m", "property": "orbital make-up of the electronic states", "method": {"name": "r²SCAN+rVV10, with Löwdin's projections of the states", "program": "our DFT code", "known_error": "In our tests on 61 crystals, our DFT code and VASP agreed within 0.05 eV on a centre and 1 point on a share nine times in ten, but another choice of orbitals often changes a share by 10 to 60% of itself, and typically moves a centre by 0.1 eV, or by 0.3 for an early metal's d and 0.7 for a metal's p."}, "notes": ["Our DFT code projects the states on free atoms' orbitals, made orthogonal by Löwdin's method, and our own script averages over energy, so counts and shares are approximate.", "A shell's centre is the mean energy of the middle 80% of its filled states, over all its element's atoms, and its marks are the means around their 10% and 90% points. Its count includes its share of the bonds, so a formally empty shell has one too.", "What a shell has below the lowest energy that is counted, as in the 2s bands of N, O and F, is left out, so its count can be short.", "Energies are from the Fermi level, and states are counted down to −12 eV. A shell may have gaps between its marks, so its centre is a mean and needn't be a level. Weight in a distant band can pull a mark far out, and the centre too.", "Densities of states are of both spins, and are converged to about 5%, except beside narrow peaks and in dips. Those at the Fermi level are averaged over about 0.1 eV, so beside a steep edge they take in its tail.", "The rest of the states lies in shells that aren't named, such as most elements' outer s, or in no orbital, as between the atoms. Most metals' empty p shells aren't projected on, so their neighbours' counts and shares take in part of that weight.", "The d shell of La is wide enough to take in part of the neighbours' states, so its weight in the filled states and at the Fermi level can be too high.", "The f shell of La is empty in the free atom, so its count is mixed in from other states, and its weight in the filled states and at the Fermi level depends much on the projection."], "values": {"filled_shells": {"La 5d": {"electrons_per_atom": 2.2, "centre_eV": -1.19, "lower_mark_eV": -3.8, "upper_mark_eV": -0.2}, "La 4f": {"electrons_per_atom": 0.1, "centre_eV": -1.85, "lower_mark_eV": -4.4, "upper_mark_eV": -0.2}, "O 2p": {"electrons_per_atom": 4.7, "centre_eV": -4.99, "lower_mark_eV": -5.3, "upper_mark_eV": -3.6}, "N 2p": {"electrons_per_atom": 3.9, "centre_eV": -2.99, "lower_mark_eV": -3.9, "upper_mark_eV": -2.7}}, "states_at_the_fermi_level_per_eV_per_atom": 0.78, "mean_states_per_eV_per_atom_in_ranges_from_the_fermi_level": {"−1.5 to 0 eV": 0.83, "−0.3 to 0 eV": 0.96, "0 to 0.3 eV": 0.68, "0 to 1.5 eV": 0.99}, "shares_at_the_fermi_level_percent": {"La 5d": 80, "La 4f": 6, "N 2p": 1, "the rest": 13}, "states_at_the_fermi_level_per_eV_per_atom_of_its_element": {"La 5d": 1.03, "La 4f": 0.083, "O 2p": 0.026, "N 2p": 0.042}}, "structure": {"cell": {"a": 10.259}, "sites": [["La", "24e", 0.2522, 0, 0], ["Mg", "8c", 0.25, 0.25, 0.25], ["O", "4a", 0, 0, 0], ["N", "4b", 0.5, 0.5, 0.5]], "relaxed_in": "r²SCAN+rVV10", "starting_structure": "a calculated one from the Alexandria database"}, "ground_state": {"method": "r²SCAN+rVV10", "program": "our DFT code", "energy_above_hull_meV_per_atom": 0, "magnetic_order": "none"}, "notes_on_the_results": {"notes": ["Within 1.5 eV of the Fermi level the density of states, per eV and atom and averaged over about 0.1 eV, is highest (1.83) at the upper end of that range. Within 1.5 eV of the Fermi level it is lowest (0.20) at the lower end of that range."]}, "run_times": {"this_property": ["Our DFT code, r²SCAN+rVV10 single point with density of states (10 atoms, 6×6×6 k-mesh, 11×11×11 k-mesh for the density of states): 16 s on 16 vCPUs (AMD EPYC)."]}}